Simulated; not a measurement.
{"formula": "Ca6Pb2N", "space_group": "Fm-3m", "property": "magnetic ground state among collinear orders", "method": {"name": "r²SCAN", "program": "dft", "known_error": "On metals with no moment on V to Ni or in an f shell in our tests, it told rightly whether a magnet has a net moment or is an antiferromagnet in 4 of 7, gave moments to 7 of 18 that have no magnetic order, and made weak magnets' moments several times too large. Its competing phases and elements may have used any of our builds. Put on one zero, their energies agreed within 0.13 meV per atom in nine of ten, but about one magnetic run in fifty ended in another state."}, "notes": ["The values with spin–orbit coupling rest on a further run, with no atom moved and the spins started along c. All the others leave it out.", "r²SCAN can give a metal moments that are too large, or that the real one lacks, and can choose the wrong order."], "caution": "Some of these results are doubtful; see the notes after them.", "values": {"magnetic_order": "ferromagnetic", "kind_of_order_is_decided_in_this_method": true, "net_moment_μB_per_formula_unit": 1.0, "magnetisation_T": 0.047, "with_spin_orbit": {"net_spin_moment_μB_per_formula_unit": 0.97}, "without_it_on_the_same_k_points": {"net_spin_moment_μB_per_formula_unit": 1.0}, "list_of_orders": [{"order": "parallel spins", "energy_meV_per_magnetic_atom": 0}, {"order": "no moments", "energy_meV_per_magnetic_atom": 30}]}, "structure": {"cell": {"a": 9.96}, "sites": [["Ca", "24e", 0.2378, 0, 0], ["Pb", "8c", 0.25, 0.25, 0.25], ["N", "4a", 0, 0, 0]], "relaxed_in": "r²SCAN", "starting_structure": "a calculated one from the Alexandria database"}, "ground_state": {"method": "r²SCAN", "program": "dft", "energy_above_hull_meV_per_atom": 0}, "notes_on_the_results": {"notes": ["By their coarse meshes of k-points, the list's energies can be several meV off.", "The moment lies between the atoms.", "This is the lowest state found from five collinear starts. The list's distances and energies, per Ca or Pb atom, are from rougher runs with fewer k-points, on the structure relaxed from parallel spins. With the two compared states relaxed and with the full k-points, the best other state lies 29 meV per Ca or Pb atom higher. Most of the moment lies outside the spheres of the atoms that count as magnetic, so these energies aren't couplings between those atoms' spins.", "It is a half-metal, with its gap in the majority spin."]}}